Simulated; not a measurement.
{"formula": "SrGa2O4", "space_group": "P2_1/c", "property": "elastic stiffness", "method": {"name": "r²SCAN, from the stresses under strains of about 1% with the atoms relaxed, at 0 K", "program": "dft", "known_error": "In our tests of r²SCAN on semiconductors and insulators without moments, the bulk modulus was typically 6% from the measured one (167 crystals), and the shear modulus 4%, mostly too high (57)."}, "notes": ["The constants are the independent ones, in Voigt's notation, with x along a and y in the plane of a and b.", "The first three moduli are a polycrystal's, as Hill's means of Reuss's and Voigt's bounds, and they give the sound speeds and the Debye temperature. The hydrostatic bulk modulus is a single crystal's, in the limit of zero pressure. The minimum conductivity is Cahill's estimate of what vibrations alone would carry in the same solid fully disordered, at high temperature, and isn't the crystal's.", "An elastically stable crystal can still have unstable vibrations.", "The remaining notes are on the crystal's structure and ground state.", "The gap in r²SCAN is typically 20 to 30% too narrow, by our tests."], "values": {"bulk_modulus_GPa": 83.0, "shear_modulus_GPa": 37.8, "young_modulus_GPa": 98.4, "poisson_ratio": 0.3, "elastically_stable": true, "elastic_constants_GPa": {"C11": 116, "C12": 50.1, "C13": 57.0, "C22": 139, "C23": 63.2, "C33": 162, "C44": 33.8, "C55": 39.5, "C66": 37.2, "C15": 0.1, "C25": -5.7, "C35": 8.5, "C46": 6.7}, "density_g_per_cm3": 4.81, "hydrostatic_bulk_modulus_GPa": 81.8, "bulk_modulus_bounds_GPa": [81.8, 84.1], "shear_modulus_bounds_GPa": [37.0, 38.5], "universal_anisotropy_index": 0.23, "bulk_over_shear_modulus": 2.2, "young_moduli_along_x_y_z_GPa": [88.8, 105, 118], "linear_compressibilities_along_x_y_z_per_TPa": [5.62, 3.95, 2.66], "longitudinal_sound_speed_km_per_s": 5.26, "transverse_sound_speed_km_per_s": 2.8, "mean_sound_speed_km_per_s": 3.13, "debye_temperature_K": 384, "minimum_lattice_thermal_conductivity_W_per_m_K": 1.0}, "structure": {"cell": {"a": 8.387, "b": 8.99, "c": 10.687, "beta": 93.98}, "sites": [["Sr", "4e", 0.0041, 0.2119, 0.3692], ["Sr", "4e", 0.4639, 0.7374, 0.151], ["Ga", "4e", 0.1777, 0.0559, 0.1402], ["Ga", "4e", 0.2201, 0.5645, 0.3697], ["Ga", "4e", 0.2945, 0.1078, 0.6206], ["Ga", "4e", 0.3043, 0.5948, 0.8901], ["O", "4e", 0.0212, 0.0114, 0.8203], ["O", "4e", 0.1524, 0.2439, 0.076], ["O", "4e", 0.2173, 0.5647, 0.0419], ["O", "4e", 0.2261, 0.7495, 0.2926], ["O", "4e", 0.2594, 0.5859, 0.5395], ["O", "4e", 0.2829, 0.0792, 0.2983], ["O", "4e", 0.3516, 0.0585, 0.7859], ["O", "4e", 0.4903, 0.161, 0.5669]], "relaxed_in": "r²SCAN", "starting_structure": "a calculated one from the Materials Project"}, "ground_state": {"method": "r²SCAN", "program": "dft", "energy_above_hull_meV_per_atom": 0, "magnetic_order": "none"}, "run_times": {"this_property": ["r²SCAN relaxation in a fixed cell for the elastic constants, 9 runs (56 atoms, 30 k-points): from 45 s (3 steps) to 1.7 min (5 steps) on 16 vCPUs (AMD EPYC), summing to 11 min."]}}